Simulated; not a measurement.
{"formula": "SnF4", "space_group": "I4/mmm", "property": "one free layer's structure and bands, and the energy to peel it off the crystal", "method": {"name": "r²SCAN+rVV10, with HSE06 for the gap that is marked so", "program": "dft", "known_error": "In our tests its exfoliation energies lay within the wide scatter of measurements for three crystals and 35% under the one measurement for a fourth, the gaps of 11 monolayers were on average a fifth narrower than tunnelling spectra give on a substrate (which itself narrows them), and the ionisation energies of three dichalcogenides were within 0.15 eV of the usual values on a substrate, so that with the narrow gaps their affinities came out 0.4 to 0.6 eV too large, while wide-gap BN's ionisation energy was 1.5 eV too small. Those tests were all without HSE06."}, "notes": ["The layer's other figures leave out spin–orbit coupling.", "The shortest contact between the crystal's layers is F–F.", "The layer was relaxed with about 14 Å of vacuum between its images, keeping its symmetry, and wasn't tested for distortions or unstable vibrations. Its cell is converged to about 0.3% by its stress, with any steps made between relaxations in fixed cells.", "The space group and the ground state are the bulk crystal's, as are the sizes of the errors in the later notes, though their warnings about the method hold for the layer too.", "The remaining notes are on the crystal's structure and ground state.", "The gap of a halide in r²SCAN+rVV10 is typically 25 to 35% too narrow, by our tests."], "caution": "Some of these results are doubtful; see the notes after them.", "structure": {"free_layer": {"layer_group_in_its_standard_setting": "p4/mmm", "cell": {"a": 4.092, "b": 4.092, "gamma": 90.0}, "columns": ["element", "x", "y", "height_Å"], "atoms": [["Sn", 0.0, 0.0, 0.0], ["F", 0.0, 0.0, -1.87], ["F", 0.0, 0.5, 0.0], ["F", 0.5, 0.0, 0.0], ["F", 0.0, 0.0, 1.87]], "relaxed_in": "r²SCAN+rVV10"}, "bulk_crystal": {"cell": {"a": 4.062, "c": 7.671}, "sites": [["Sn", "2a", 0, 0, 0], ["F", "4c", 0, 0.5, 0], ["F", "4e", 0, 0, 0.2462]], "relaxed_in": "r²SCAN+rVV10", "starting_structure": "a measured one from the Crystallography Open Database"}}, "values": {"exfoliation_energy_meV_per_Å2": 33.6, "exfoliation_energy_meV_per_atom": 111, "layer_band_gap_eV": 5.12, "layer_gap_is_direct": false, "layer_least_direct_gap_eV": 5.29, "layer_valence_top_at": "M", "layer_conduction_bottom_at": "Γ", "layer_band_gap_hse06_eV": 6.58, "layer_band_gap_with_spin_orbit_eV": 5.11, "layer_ionisation_energy_eV": 11.2, "layer_electron_affinity_eV": 6.08, "layer_magnetic_order": "none", "layer_thickness_between_outermost_nuclei_Å": 3.74, "layer_strain_when_freed_percent": 0.7, "layer_spacing_in_the_crystal_Å": 3.84, "shortest_contact_between_layers_Å": 2.81}, "ground_state": {"method": "r²SCAN+rVV10", "program": "dft", "energy_above_hull_meV_per_atom": 0, "magnetic_order": "none"}, "notes_on_the_results": {"notes": ["Where the edges lie is less sure than the gap, since other valleys may come close.", "In HSE06, by the DFT code, at the same positions and without spin–orbit coupling, the layer's gap is 6.58 eV, indirect by 0.18 eV. The crystal's gap in HSE06 is 5.67 eV.", "In the DFT code's r²SCAN+rVV10, the layer's gap is 5.11 eV with spin–orbit coupling and 5.12 eV without.", "The remaining notes are on the crystal's structure and ground state.", "Learned potentials relaxed some other structures of this formula and put them higher, and DFT didn't calculate them, so one may still be lower."]}, "run_times": {"this_property": ["r²SCAN+rVV10 single point, 5 runs (5 atoms): from 4 s to 8 s (both of those: 36 k-points, cell with vacuum) on 4 vCPUs (AMD EPYC), summing to 28 s.", "r²SCAN+rVV10 relaxation in a fixed cell, 3 runs (5 atoms, 36 k-points, cell with vacuum): from 8 s (3 steps) to 21 s (4 steps) on 4 vCPUs, summing to 37 s.", "r²SCAN+rVV10 single point with band energies, 4 runs (5 atoms, cell with vacuum): from 4 s (32 k-points, bands at 13 k-points) to 6 s (32 k-points, bands at 42 k-points) on 4 vCPUs (AMD EPYC), summing to 20 s.", "HSE06 single point (5 atoms, 36 k-points): 26 s on 16 vCPUs (AMD EPYC).", "HSE06 single point with band energies (5 atoms, 75 k-points, bands at 1 k-point): 5 s on 16 vCPUs (AMD EPYC).", "r²SCAN+rVV10+SOC single point with band energies (5 atoms, 32 k-points, bands at 12 k-points, cell with vacuum): 21 s on 16 vCPUs (Intel Xeon).", "Together these used 20 vCPU-minutes."]}}